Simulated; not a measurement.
{"formula": "Ca10V6O25", "space_group": "P-6", "property": "Raman spectrum", "method": {"name": "harmonic modes at Γ, from force constants, Born charges and Raman tensors by perturbation theory in r²SCAN, with Placzek's formula for a powder's areas at 532 nm and 300 K, off resonance", "program": "The DFT code, with our own scripts for the modes, their symmetries and their areas", "known_error": "In our tests on 40 insulators, half of 110 measured Raman lines were met within 1.4%, and nine in ten within 7%; the line of largest area was the one that is measured strongest in 8 of 10 crystals (whose spectra we took from memory), and no efficiency was set against a measured one."}, "notes": ["Strongest means of largest area. Widths aren't calculated, and a narrow line may stand taller.", "A mode whose frequency is imaginary or zero has no Raman strength.", "Only a few kinds of bond are examined in naming a mode's motion, so it may also stretch others.", "Polar modes are given at their transverse frequencies, with only the Raman area that is scattered within about 15 cm⁻¹ of those. Their longitudinal and oblique waves scatter at other frequencies, and are left out of the lines, the total and the shares.", "A negative frequency is an imaginary one.", "Stability away from Γ wasn't calculated.", "The remaining notes are on the crystal's structure and ground state.", "In our tests on thirteen oxides of pentavalent V, the gap in r²SCAN was from 13% narrower than the measured one to 30% wider, and more often wider."], "caution": "Some of these results are doubtful; see the notes after them.", "structure": {"cell": {"a": 9.944, "c": 6.86}, "sites": [["Ca", "2g", 0, 0, 0.2448], ["Ca", "2h", "1/3", "2/3", 0.2512], ["Ca", "3j", 0.4591, 0.1013, 0], ["Ca", "3k", 0.3834, 0.3233, 0.5], ["V", "3j", 0.0862, 0.72, 0], ["V", "3k", 0.0264, 0.3044, 0.5], ["O", "1e", "2/3", "1/3", 0], ["O", "3j", 0.0241, 0.8504, 0], ["O", "3j", 0.19, 0.4749, 0], ["O", "3k", 0.076, 0.8802, 0.5], ["O", "3k", 0.1582, 0.4981, 0.5], ["O", "6l", 0.0215, 0.6002, 0.1979], ["O", "6l", 0.3436, 0.097, 0.3069]], "relaxed_in": "r²SCAN", "starting_structure": "a calculated one from the Materials Project"}, "values": {"lines_allowed_by_symmetry": 64, "strongest_line_cm-1": 882, "strongest_line_percent_of_area": 26, "strongest_line_efficiency_1e-9_per_cm_per_sr": 180, "total_efficiency_1e-9_per_cm_per_sr": 720, "lines": [{"frequency_cm-1": -21, "symmetry": "E″", "area_percent_of_strongest": null, "kinetic_energy_and_motion": "O 66%, Ca 27%; turns VO₄ groups"}, {"frequency_cm-1": 77, "symmetry": "A′", "area_percent_of_strongest": 3, "kinetic_energy_and_motion": "O 53%, V 30%, Ca 17%; shifts VO₄ groups"}, {"frequency_cm-1": 84, "symmetry": "E′", "area_percent_of_strongest": 4, "kinetic_energy_and_motion": "Ca 45%, O 41%"}, {"frequency_cm-1": 90, "symmetry": "E″", "area_percent_of_strongest": 1, "kinetic_energy_and_motion": "O 50%, Ca 36%"}, {"frequency_cm-1": 100, "symmetry": "E′", "area_percent_of_strongest": 6, "kinetic_energy_and_motion": "O 47%, Ca 36%, V 18%"}, {"frequency_cm-1": 109, "symmetry": "A′", "area_percent_of_strongest": 1, "kinetic_energy_and_motion": "O 49%, V 26%, Ca 25%; shifts VO₄ groups"}, {"frequency_cm-1": 112, "symmetry": "E″", "area_percent_of_strongest": 2, "kinetic_energy_and_motion": "Ca 43%, O 36%, V 21%"}, {"frequency_cm-1": 116, "symmetry": "E′", "area_percent_of_strongest": 8, "kinetic_energy_and_motion": "Ca 48%, O 35%, V 18%"}, {"frequency_cm-1": 124, "symmetry": "A′", "area_percent_of_strongest": "<1", "kinetic_energy_and_motion": "O 42%, Ca 32%, V 26%; shifts VO₄ groups"}, {"frequency_cm-1": 128, "symmetry": "E″", "area_percent_of_strongest": "<1", "kinetic_energy_and_motion": "Ca 48%, O 28%, V 24%"}, {"frequency_cm-1": 146, "symmetry": "E′", "area_percent_of_strongest": "<1", "kinetic_energy_and_motion": "O 46%, Ca 32%, V 22%"}, {"frequency_cm-1": 155, "symmetry": "A′", "area_percent_of_strongest": 9, "kinetic_energy_and_motion": "O 54%, Ca 41%"}, {"frequency_cm-1": 163, "symmetry": "E′", "area_percent_of_strongest": 2, "kinetic_energy_and_motion": "Ca 44%, O 40%, V 15%"}, {"frequency_cm-1": 174, "symmetry": "E″", "area_percent_of_strongest": 2, "kinetic_energy_and_motion": "O 50%, Ca 46%"}, {"frequency_cm-1": 178, "symmetry": "A′", "area_percent_of_strongest": 7, "kinetic_energy_and_motion": "Ca 47%, O 40%"}, {"frequency_cm-1": 189, "symmetry": "E′", "area_percent_of_strongest": 1, "kinetic_energy_and_motion": "Ca 54%, O 34%"}, {"frequency_cm-1": 195, "symmetry": "E′", "area_percent_of_strongest": "<1", "kinetic_energy_and_motion": "O 49%, Ca 42%"}, {"frequency_cm-1": 195, "symmetry": "A′", "area_percent_of_strongest": 5, "kinetic_energy_and_motion": "O 47%, V 27%, Ca 27%"}, {"frequency_cm-1": 197, "symmetry": "E″", "area_percent_of_strongest": "<1", "kinetic_energy_and_motion": "O 60%, Ca 36%; turns VO₄ groups"}, {"frequency_cm-1": 204, "symmetry": "E″", "area_percent_of_strongest": "<1", "kinetic_energy_and_motion": "Ca 44%, O 43%"}, {"frequency_cm-1": 212, "symmetry": "A′", "area_percent_of_strongest": 1, "kinetic_energy_and_motion": "O 45%, Ca 39%, V 16%"}, {"frequency_cm-1": 216, "symmetry": "E′", "area_percent_of_strongest": 1, "kinetic_energy_and_motion": "Ca 58%, O 30%"}, {"frequency_cm-1": 219, "symmetry": "A′", "area_percent_of_strongest": 2, "kinetic_energy_and_motion": "Ca 49%, O 42%"}, {"frequency_cm-1": 223, "symmetry": "E″", "area_percent_of_strongest": 2, "kinetic_energy_and_motion": "Ca 47%, O 43%"}, {"frequency_cm-1": 233, "symmetry": "E′", "area_percent_of_strongest": 1, "kinetic_energy_and_motion": "Ca 58%, O 28%"}, {"frequency_cm-1": 236, "symmetry": "A′", "area_percent_of_strongest": "<1", "kinetic_energy_and_motion": "O 41%, Ca 32%, V 27%"}, {"frequency_cm-1": 244, "symmetry": "E′", "area_percent_of_strongest": 2, "kinetic_energy_and_motion": "Ca 64%, O 23%"}, {"frequency_cm-1": 266, "symmetry": "E′", "area_percent_of_strongest": 1, "kinetic_energy_and_motion": "O 48%, Ca 41%"}, {"frequency_cm-1": 267, "symmetry": "E″", "area_percent_of_strongest": 6, "kinetic_energy_and_motion": "O 71%, Ca 26%; turns VO₄ groups"}, {"frequency_cm-1": 270, "symmetry": "A′", "area_percent_of_strongest": 13, "kinetic_energy_and_motion": "Ca 77%"}, {"frequency_cm-1": 287, "symmetry": "A′", "area_percent_of_strongest": 12, "kinetic_energy_and_motion": "Ca 87%"}, {"frequency_cm-1": 308, "symmetry": "A′", "area_percent_of_strongest": 1, "kinetic_energy_and_motion": "Ca 94%"}, {"frequency_cm-1": 315, "symmetry": "E″", "area_percent_of_strongest": 11, "kinetic_energy_and_motion": "O 70%, Ca 27%"}, {"frequency_cm-1": 345, "symmetry": "E″", "area_percent_of_strongest": 15, "kinetic_energy_and_motion": "O 92%; bends VO₄ groups"}, {"frequency_cm-1": 350, "symmetry": "E′", "area_percent_of_strongest": 5, "kinetic_energy_and_motion": "O 84%; bends VO₄ groups"}, {"frequency_cm-1": 351, "symmetry": "A′", "area_percent_of_strongest": 3, "kinetic_energy_and_motion": "O 72%, V 15%; bends VO₄ groups"}, {"frequency_cm-1": 356, "symmetry": "E″", "area_percent_of_strongest": 19, "kinetic_energy_and_motion": "O 86%; bends VO₄ groups"}, {"frequency_cm-1": 363, "symmetry": "A′", "area_percent_of_strongest": 2, "kinetic_energy_and_motion": "O 74%, V 22%; bends VO₄ groups"}, {"frequency_cm-1": 366, "symmetry": "E′", "area_percent_of_strongest": 21, "kinetic_energy_and_motion": "O 84%; bends VO₄ groups"}, {"frequency_cm-1": 375, "symmetry": "E″", "area_percent_of_strongest": 22, "kinetic_energy_and_motion": "O 80%; bends VO₄ groups"}, {"frequency_cm-1": 392, "symmetry": "E′", "area_percent_of_strongest": 3, "kinetic_energy_and_motion": "O 72%, V 20%; bends VO₄ groups"}, {"frequency_cm-1": 398, "symmetry": "E″", "area_percent_of_strongest": 1, "kinetic_energy_and_motion": "O 89%; bends VO₄ groups"}, {"frequency_cm-1": 403, "symmetry": "A′", "area_percent_of_strongest": 9, "kinetic_energy_and_motion": "O 90%; bends VO₄ groups"}, {"frequency_cm-1": 407, "symmetry": "E′", "area_percent_of_strongest": 10, "kinetic_energy_and_motion": "O 86%; bends VO₄ groups"}, {"frequency_cm-1": 420, "symmetry": "E′", "area_percent_of_strongest": 1, "kinetic_energy_and_motion": "O 81%, V 16%; bends VO₄ groups"}, {"frequency_cm-1": 427, "symmetry": "A′", "area_percent_of_strongest": 10, "kinetic_energy_and_motion": "O 86%; bends VO₄ groups"}, {"frequency_cm-1": 438, "symmetry": "E′", "area_percent_of_strongest": 2, "kinetic_energy_and_motion": "O 86%"}, {"frequency_cm-1": 451, "symmetry": "A′", "area_percent_of_strongest": "<1", "kinetic_energy_and_motion": "O 80%, V 16%; bends VO₄ groups"}, {"frequency_cm-1": 461, "symmetry": "A′", "area_percent_of_strongest": 2, "kinetic_energy_and_motion": "O 85%; bends VO₄ groups"}, {"frequency_cm-1": 474, "symmetry": "E′", "area_percent_of_strongest": "<1", "kinetic_energy_and_motion": "O 87%; bends VO₄ groups"}, {"frequency_cm-1": 783, "symmetry": "E′", "area_percent_of_strongest": 1, "kinetic_energy_and_motion": "O 69%, V 31%; stretches V–O antisymmetrically"}, {"frequency_cm-1": 792, "symmetry": "A′", "area_percent_of_strongest": 6, "kinetic_energy_and_motion": "O 74%, V 26%; stretches V–O antisymmetrically"}, {"frequency_cm-1": 826, "symmetry": "E′", "area_percent_of_strongest": "<1", "kinetic_energy_and_motion": "O 67%, V 33%; stretches V–O antisymmetrically"}, {"frequency_cm-1": 832, "symmetry": "E″", "area_percent_of_strongest": 5, "kinetic_energy_and_motion": "O 67%, V 33%; stretches V–O antisymmetrically"}, {"frequency_cm-1": 835, "symmetry": "A′", "area_percent_of_strongest": 12, "kinetic_energy_and_motion": "O 72%, V 27%; stretches V–O antisymmetrically"}, {"frequency_cm-1": 844, "symmetry": "E″", "area_percent_of_strongest": 1, "kinetic_energy_and_motion": "O 68%, V 31%; stretches V–O antisymmetrically"}, {"frequency_cm-1": 846, "symmetry": "E′", "area_percent_of_strongest": 3, "kinetic_energy_and_motion": "O 71%, V 29%; stretches V–O antisymmetrically"}, {"frequency_cm-1": 869, "symmetry": "E′", "area_percent_of_strongest": "<1", "kinetic_energy_and_motion": "O 85%; stretches V–O"}, {"frequency_cm-1": 876, "symmetry": "A′", "area_percent_of_strongest": 7, "kinetic_energy_and_motion": "O 90%; stretches V–O"}, {"frequency_cm-1": 882, "symmetry": "E′", "area_percent_of_strongest": "<1", "kinetic_energy_and_motion": "O 92%; stretches V–O"}, {"frequency_cm-1": 882, "symmetry": "A′", "area_percent_of_strongest": 100, "kinetic_energy_and_motion": "O 89%; stretches V–O"}, {"frequency_cm-1": 892, "symmetry": "E′", "area_percent_of_strongest": "<1", "kinetic_energy_and_motion": "O 79%, V 20%; stretches V–O"}, {"frequency_cm-1": 894, "symmetry": "A′", "area_percent_of_strongest": 13, "kinetic_energy_and_motion": "O 72%, V 27%; stretches V–O antisymmetrically"}, {"frequency_cm-1": 956, "symmetry": "A′", "area_percent_of_strongest": 5, "kinetic_energy_and_motion": "O 72%, V 28%; stretches V–O antisymmetrically"}], "optical_modes_by_where_symmetry_allows_them": {"Raman": "24A′ + 16E″", "infrared": "16A″", "Raman and infrared": "24E′"}, "mean_electronic_permittivity": 3.36}, "ground_state": {"method": "r²SCAN", "program": "dft", "energy_above_hull_meV_per_atom": 0, "magnetic_order": "none"}, "notes_on_the_results": {"notes": ["In the vibration at 882 cm⁻¹, with the largest move of an atom taken as 0.1 Å, the first-order changes of length include −0.01 to +0.12 Å for V–O (1.69 to 1.74 Å long, and changing most at 1.71) and −0.08 to 0.00 Å for Ca–O (2.20 to 2.52 Å long, and changing most at 2.26).", "For the three strongest lines, the sites with at least 15% of the kinetic energy are: O6 (46%) and O7 (35%) in the A′ line at 882 cm⁻¹; O6 (43%) and O3 (16%) in the E″ line at 375 cm⁻¹; O3 (27%) and O6 (22%) in the E′ line at 366 cm⁻¹. An element's sites are numbered in the structure's order.", "With a least direct gap of only 2.73 eV in r²SCAN, the Raman strengths are rough, and in our test a gap of 1.2 eV gave ZnO the wrong strongest line. They grow fast as a gap narrows, so any error in the gap shows in them, and a laser of 2.33 eV that is near the real gap, or above it, gives other strengths, by resonance.", "The lowest frequency is too near zero to tell whether the crystal would distort, since for such a vibration a real one under 28 cm⁻¹ can't be told from an imaginary one.", "The remaining notes are on the crystal's structure and ground state.", "The crystal's relaxation began in space group P3 with 41 atoms in the primitive cell, and ended within 0.03 Å of the higher symmetry of space group P-6.", "Learned potentials relaxed some other structures of this formula and put them higher, and DFT didn't calculate them, so one may still be lower."]}, "run_times": {"this_property": ["r²SCAN DFPT Γ-point phonons, permittivity and Born charges with their ground state (41 atoms, 36 k-points, further k-points of its own for the field's response): 10 s on one H100 GPU.", "r²SCAN DFPT Raman tensors and χ⁽²⁾ with their ground state (41 atoms, 36 k-points, further k-points of its own for the field's response): 1.8 min on 16 vCPUs (AMD EPYC).", "Together these used 29 vCPU-minutes and 10 s of an H100."]}}